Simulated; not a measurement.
{"formula": "In2SnBr2Cl2", "space_group": "C2/m", "property": "orbital make-up of the electronic states", "method": {"name": "r²SCAN+rVV10, with Löwdin's projections of the states", "program": "our DFT code", "known_error": "In our tests on 61 crystals, our DFT code and VASP agreed within 0.05 eV on a centre and 1 point on a share nine times in ten, but another choice of orbitals often changes a share by 10 to 60% of itself, and typically moves a centre by 0.1 eV, or by 0.3 for an early metal's d and 0.7 for a metal's p."}, "notes": ["Our DFT code projects the states on free atoms' orbitals, made orthogonal by Löwdin's method, and our own script averages over energy, so counts and shares are approximate.", "A shell's centre is the mean energy of the middle 80% of its filled states, over all its element's atoms, and its marks are the means around their 10% and 90% points. Its count includes its share of the bonds, so a formally empty shell has one too.", "Energies are from the valence-band top, and states are counted down to −17 eV. A shell may have gaps between its marks, so its centre is a mean and needn't be a level. Weight in a distant band can pull a mark far out, and the centre too.", "The shares of the highest filled and the lowest empty state are means over any states that are degenerate with them. Those within 0.3 eV can differ, since a flatter band nearby can outweigh that state.", "The rest of the states lies in shells that aren't named, such as most elements' outer s, or in no orbital, as between the atoms.", "These states are calculated without spin–orbit coupling, which would split Br 4p, In 5p and Sn 5p.", "The remaining notes are on the crystal's structure and ground state.", "The gap of a halide in r²SCAN+rVV10 is typically 25 to 35% too narrow, by our tests."], "structure": {"cell": {"a": 15.827, "b": 4.252, "c": 7.237, "beta": 114.39}, "sites": [["In", "4i", 0.142, 0, 0.6145], ["Sn", "2a", 0, 0, 0], ["Br", "4i", 0.2041, 0, 0.2202], ["Cl", "4i", 0.4923, 0, 0.2514]], "relaxed_in": "r²SCAN+rVV10", "starting_structure": "a calculated one from the Alexandria database"}, "values": {"filled_shells": {"In 5s": {"electrons_per_atom": 1.9, "centre_eV": -2.68, "lower_mark_eV": -5.0, "upper_mark_eV": -0.5}, "In 5p": {"electrons_per_atom": 0.8, "centre_eV": null, "lower_mark_eV": null, "upper_mark_eV": -1.4}, "Sn 5s": {"electrons_per_atom": 1.9, "centre_eV": -5.22, "lower_mark_eV": -7.8, "upper_mark_eV": -0.5}, "Sn 5p": {"electrons_per_atom": 1.4, "centre_eV": null, "lower_mark_eV": null, "upper_mark_eV": -2.3}, "Br 4p": {"electrons_per_atom": 5.3, "centre_eV": -2.71, "lower_mark_eV": -4.4, "upper_mark_eV": -1.2}, "Cl 3p": {"electrons_per_atom": 5.4, "centre_eV": -3.25, "lower_mark_eV": -5.0, "upper_mark_eV": -1.6}}, "shares_within_0.3_eV_of_the_valence_band_top_percent": {"Br 4p": 29, "In 5s": 27, "Cl 3p": 23, "Sn 5s": 16, "In 5p": 2, "Sn 5p": 1, "the rest": 2}, "shares_within_0.3_eV_of_the_conduction_band_bottom_percent": {"Sn 5p": 42, "In 5p": 35, "Br 4p": 4, "Cl 3p": 3, "In 5s": 2, "the rest": 13}, "shares_of_the_highest_filled_state_percent": {"Cl 3p": 33, "In 5s": 23, "Br 4p": 23, "Sn 5s": 18, "Sn 5p": 1, "the rest": 1}, "shares_of_the_lowest_empty_state_percent": {"In 5p": 41, "Sn 5p": 37, "Br 4p": 3, "In 5s": 3, "Cl 3p": 1, "Sn 5s": 1, "the rest": 13}}, "ground_state": {"method": "r²SCAN+rVV10", "program": "our DFT code", "energy_above_hull_meV_per_atom": 76, "magnetic_order": "none"}, "notes_on_the_results": {"notes": ["Part of In 5p lies far down, among the s bands, which pull its lower mark down to −15.2 eV, and can pull its centre too, which comes out at −4.96 eV, so neither is given as a value.", "Part of Sn 5p lies far down, among the s bands, which pull its lower mark down to −15.3 eV, and can pull its centre too, which comes out at −5.29 eV, so neither is given as a value."]}, "run_times": {"this_property": ["Our DFT code, r²SCAN+rVV10 single point with density of states (7 atoms, 144 k-points, 1,764-point k-mesh for the density of states): 42 s on 16 vCPUs (Intel Xeon)."]}}